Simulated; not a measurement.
{"material": "amorphous Si₁O₀.₄₄N₁.₀₄ on GaP", "family": "amorphous insulators on silicon, germanium and other cubic channels", "design": {"channel": "GaP", "host": "Si", "guest": null, "share": 0.4, "nitrogen": 0.7}, "what": "one periodic stack of amorphous Si₁O₀.₄₄N₁.₀₄ and GaP(001), with two interfaces", "formula": "Ga48N70O29P40Si61", "method": "A stack is periodic, with two abrupt interfaces on GaP(001), and has no native oxide, interlayer, hydrogen or fixed charge. Both of the channel's faces end in Ga. The insulator has just enough extra anions to take the electrons of the faces' cut bonds. The insulator was melted and quenched between the faces by the learned potential PET-MAD, with every mass set to 25 u, under restraints that keep the channel whole, its back bonds free of anions, the anions apart and the film unpolarised. Then r²SCAN relaxed it for up to about eight steps at one k-point, with the channel's inner planes held, and lined up the two sides by the potentials at their atoms. The insulator's edges are medians over 5 cells of the glass alone, which PET-MAD quenched and r²SCAN relaxed. They are from PBE0 with 1/ε∞ of exact exchange, in one snapshot of PET-MAD's zero-point and 300 K vibrations. The channel's edges are HSE06's at r²SCAN's lattice, with the valence edge raised as spin–orbit coupling raises r²SCAN's. The code is our DFT code, but for the channel's lattice and spin–orbit shift and the glass's ε∞, which are VASP's.", "check_against_measurements": {"summary": "This method failed its check, against internal photoemission from one group on 12 channels and photoemission from seven groups on silicon. Between channels, a change in the insulator's conduction edge over the channel's valence edge was 0.68 eV off (root mean square), where 0.5 was allowed and predicting no change gives 0.70. A change of insulator was 0.69 eV off for electrons, against 0.64, and 0.87 for holes, against 0.92. Without silica, both were about twice as far off as predicting no change. Against internal photoemission, the conduction edges of insulators other than silica lay 0.5 eV too low on silicon, on average, and 0.5 eV too high on germanium. Barriers for holes were 0.7 eV too high on average, and Al₂O₃'s and HfO₂'s on silicon 0.9 to 2.3 eV too high. Nine of the alloy channels weren't compared, SiGe among them. The channel's gap, which the barrier for electrons subtracts, is unchecked, as are the density, the permittivity and the bonds.", "properties": {}}, "caveats": ["The potential feels no long-range field, and it sets where the ions near the interface end up, and so the interface's dipole. Melting eight pairs again in r²SCAN moved their mean barriers by up to 0.7 eV, and the standard errors leave that out.", "A stack has a gap if r²SCAN gives it over 0.3 eV at its one k-point. The others are averaged in, and the mean is unsound if they are the majority.", "By our own rule, a cell is partly crystallised if its cations' strongest Bragg peak is over half a perfect crystal's. Glassy ones have 0.15 to 0.4 of it, and some lie between.", "The hybrid's gaps of these glasses can miss those of real films by about 2 eV either way. Silica's is 9.9 eV against a measured 8.9 (Afanas'ev and Stesmans, 2000)."], "this_stack": {"electron_barrier_ev": 3.032, "hole_barrier_ev": 0.519, "r2scan_gap_at_one_k_point_ev": 0.639}, "mean_of_all_stacks": {"electron_barrier_ev": 2.337, "hole_barrier_ev": 1.214, "percent_with_a_gap": 70.0}, "partly_crystallised": false, "strongest_bragg_peak_of_the_cations": 0.195, "mean_atom_of_the_channel_faces": {"bonds_to_insulator_anions": 1.938, "bonds_to_insulator_cations": 0.125, "bonds_along_the_face": 0.0, "share_with_under_four_bonds": 0.125}, "largest_force_left_ev_angstrom": 0.079, "quench_ps": 13.8, "structure_from_learned_potential": {"lattice_angstrom": [[10.9, 0.0, 0.0], [0.0, 10.9, 0.0], [0.0, 0.0, 32.292]], "sites_fractional": [["Ga", 0.0028, 0.9796, 0.4099], ["Ga", 0.224, 0.2357, 0.4093], ["Ga", 0.0154, 0.5154, 0.4238], ["Ga", 0.2794, 0.7711, 0.4169], ["Ga", 0.4861, 0.0067, 0.4122], ["Ga", 0.8058, 0.3073, 0.4281], ["Ga", 0.4998, 0.4986, 0.4441], ["Ga", 0.745, 0.7687, 0.432], ["P", 0.1207, 0.3883, 0.376], ["P", 0.3783, 0.1396, 0.3723], ["P", 0.1357, 0.8606, 0.3718], ["P", 0.3971, 0.6216, 0.3863], ["P", 0.6337, 0.3901, 0.3869], ["P", 0.8797, 0.1345, 0.3824], ["P", 0.6332, 0.8835, 0.3819], ["P", 0.8643, 0.6265, 0.3844], ["Ga", 0.0001, 0.2515, 0.3361], ["Ga", 0.2543, 0.0032, 0.3338], ["Ga", 0.9899, 0.7386, 0.337], ["Ga", 0.2597, 0.5071, 0.3381], ["Ga", 0.5178, 0.2663, 0.3381], ["Ga", 0.7555, 0.0093, 0.3381], ["Ga", 0.5066, 0.752, 0.3388], ["Ga", 0.7489, 0.5023, 0.3393], ["P", 0.125, 0.125, 0.2954], ["P", 0.375, 0.375, 0.2954], ["P", 0.125, 0.625, 0.2954], ["P", 0.375, 0.875, 0.2954], ["P", 0.625, 0.125, 0.2954], ["P", 0.875, 0.375, 0.2954], ["P", 0.625, 0.625, 0.2954], ["P", 0.875, 0.875, 0.2954], ["Ga", 0.0, 0.0, 0.2532], ["Ga", 0.25, 0.25, 0.2532], ["Ga", 0.0, 0.5, 0.2532], ["Ga", 0.25, 0.75, 0.2532], ["Ga", 0.5, 0.0, 0.2532], ["Ga", 0.75, 0.25, 0.2532], ["Ga", 0.5, 0.5, 0.2532], ["Ga", 0.75, 0.75, 0.2532], ["P", 0.125, 0.375, 0.211], ["P", 0.375, 0.125, 0.211], ["P", 0.125, 0.875, 0.211], ["P", 0.375, 0.625, 0.211], ["P", 0.625, 0.375, 0.211], ["P", 0.875, 0.125, 0.211], ["P", 0.625, 0.875, 0.211], ["P", 0.875, 0.625, 0.211], ["Ga", 0.0, 0.25, 0.1688], ["Ga", 0.25, 0.0, 0.1688], ["Ga", 0.0, 0.75, 0.1688], ["Ga", 0.25, 0.5, 0.1688], ["Ga", 0.5, 0.25, 0.1688], ["Ga", 0.75, 0.0, 0.1688], ["Ga", 0.5, 0.75, 0.1688], ["Ga", 0.75, 0.5, 0.1688], ["P", 0.125, 0.125, 0.1266], ["P", 0.375, 0.375, 0.1266], ["P", 0.125, 0.625, 0.1266], ["P", 0.375, 0.875, 0.1266], ["P", 0.625, 0.125, 0.1266], ["P", 0.875, 0.375, 0.1266], ["P", 0.625, 0.625, 0.1266], ["P", 0.875, 0.875, 0.1266], ["Ga", 0.9939, 0.0019, 0.083], ["Ga", 0.2575, 0.2431, 0.0839], ["Ga", 0.0074, 0.4925, 0.0857], ["Ga", 0.2396, 0.7573, 0.0849], ["Ga", 0.4995, 0.0056, 0.0838], ["Ga", 0.7439, 0.2558, 0.081], ["Ga", 0.5062, 0.4983, 0.0859], ["Ga", 0.7574, 0.7411, 0.083], ["P", 0.1292, 0.3663, 0.0414], ["P", 0.3857, 0.1355, 0.037], ["P", 0.1124, 0.877, 0.0391], ["P", 0.3632, 0.6135, 0.0502], ["P", 0.623, 0.39, 0.0376], ["P", 0.8622, 0.1191, 0.0372], ["P", 0.6162, 0.8651, 0.0436], ["P", 0.8984, 0.6165, 0.0413], ["Ga", 0.0153, 0.2314, 0.002], ["Ga", 0.257, 0.9959, 0.003], ["Ga", 0.0321, 0.7098, 0.992], ["Ga", 0.251, 0.4967, 0.0001], ["Ga", 0.4705, 0.3003, 0.9894], ["Ga", 0.7206, 0.9821, 0.996], ["Ga", 0.4579, 0.7574, 0.0106], ["Ga", 0.7714, 0.5097, 0.9963], ["Si", 0.2252, 0.0699, 0.5531], ["O", 0.2136, 0.0791, 0.957], ["N", 0.492, 0.9375, 0.5332], ["Si", 0.6278, 0.3233, 0.6362], ["Si", 0.43, 0.9501, 0.5831], ["Si", 0.6143, 0.2489, 0.8444], ["N", 0.5075, 0.9479, 0.6273], ["Si", 0.9883, 0.461, 0.8574], ["O", 0.2484, 0.2771, 0.4617], ["N", 0.1472, 0.222, 0.7135], ["N", 0.9751, 0.387, 0.6647], ["Si", 0.7455, 0.3244, 0.7319], ["N", 0.4373, 0.6739, 0.9493], ["Si", 0.4191, 0.9941, 0.4926], ["O", 0.4897, 0.311, 0.4714], ["N", 0.5389, 0.1928, 0.6352], ["O", 0.068, 0.5523, 0.8859], ["N", 0.724, 0.8785, 0.553], ["Si", 0.3817, 0.5013, 0.7277], ["Si", 0.2808, 0.7355, 0.9514], ["N", 0.3466, 0.821, 0.5859], ["N", 0.7604, 0.3065, 0.6066], ["N", 0.35, 0.0852, 0.5824], ["Si", 0.8047, 0.8293, 0.7469], ["Si", 0.4266, 0.5202, 0.9295], ["N", 0.0709, 0.975, 0.8188], ["N", 0.8246, 0.9513, 0.7208], ["Si", 0.9874, 0.7844, 0.6355], ["N", 0.0092, 0.7824, 0.856], ["N", 0.3564, 0.9191, 0.4457], ["Si", 0.1472, 0.9024, 0.6916], ["Si", 0.6, 0.2106, 0.4879], ["N", 0.8953, 0.834, 0.5961], ["Si", 0.5376, 0.4612, 0.8456], ["O", 0.4879, 0.7382, 0.6835], ["N", 0.9137, 0.1683, 0.6729], ["N", 0.4233, 0.822, 0.7616], ["O", 0.6457, 0.2135, 0.7418], ["Si", 0.3952, 0.4519, 0.6342], ["N", 0.9044, 0.3109, 0.7419], ["N", 0.1424, 0.9329, 0.5576], ["O", 0.1458, 0.085, 0.4277], ["Si", 0.3949, 0.6772, 0.5725], ["Si", 0.2064, 0.0659, 0.8288], ["N", 0.934, 0.4012, 0.4586], ["N", 0.651, 0.7581, 0.4819], ["N", 0.1293, 0.1928, 0.5618], ["N", 0.678, 0.736, 0.7507], ["Si", 0.405, 0.9671, 0.6695], ["Si", 0.8799, 0.0144, 0.6772], ["Si", 0.3655, 0.2816, 0.787], ["Si", 0.2174, 0.9955, 0.4602], ["O", 0.9164, 0.826, 0.4366], ["N", 0.7519, 0.0052, 0.641], ["Si", 0.8572, 0.0127, 0.9178], ["Si", 0.0437, 0.814, 0.8048], ["N", 0.5134, 0.5755, 0.7428], ["N", 0.1145, 0.8867, 0.472], ["Si", 0.9855, 0.9401, 0.8617], ["O", 0.5815, 0.5059, 0.9416], ["N", 0.166, 0.7496, 0.7791], ["O", 0.3377, 0.3141, 0.5352], ["N", 0.3639, 0.6059, 0.6226], ["O", 0.3265, 0.0968, 0.6616], ["N", 0.9569, 0.7904, 0.5172], ["Si", 0.9203, 0.4561, 0.764], ["Si", 0.8024, 0.7559, 0.9392], ["N", 0.0327, 0.2352, 0.9442], ["Si", 0.0197, 0.7609, 0.4691], ["N", 0.5715, 0.2706, 0.9435], ["N", 0.1855, 0.6399, 0.977], ["N", 0.2325, 0.1907, 0.7974], ["N", 0.9291, 0.6538, 0.6541], ["Si", 0.6299, 0.1364, 0.9278], ["O", 0.6288, 0.5109, 0.4818], ["O", 0.9131, 0.7901, 0.7792], ["Si", 0.467, 0.9101, 0.8043], ["N", 0.6116, 0.5835, 0.8208], ["O", 0.7788, 0.6303, 0.5398], ["Si", 0.8484, 0.2992, 0.651], ["Si", 0.9872, 0.3845, 0.507], ["Si", 0.7293, 0.074, 0.8462], ["N", 0.0121, 0.0045, 0.9091], ["Si", 0.7669, 0.2295, 0.561], ["N", 0.3996, 0.1803, 0.7469], ["O", 0.5207, 0.0796, 0.4678], ["N", 0.0155, 0.9306, 0.6609], ["N", 0.7388, 0.1972, 0.8181], ["Si", 0.6002, 0.829, 0.5275], ["O", 0.3349, 0.8549, 0.9786], ["O", 0.9365, 0.3413, 0.8798], ["N", 0.6706, 0.7171, 0.8995], ["N", 0.534, 0.015, 0.6996], ["O", 0.538, 0.4323, 0.6195], ["Si", 0.3499, 0.349, 0.4871], ["N", 0.7191, 0.3434, 0.6795], ["O", 0.5293, 0.8215, 0.8397], ["Si", 0.8002, 0.9612, 0.5925], ["Si", 0.1993, 0.7914, 0.5735], ["N", 0.3166, 0.9527, 0.8147], ["N", 0.5339, 0.6838, 0.5457], ["N", 0.2904, 0.8555, 0.6699], ["O", 0.7121, 0.203, 0.4565], ["Si", 0.8935, 0.2863, 0.9257], ["N", 0.9705, 0.4924, 0.8103], ["N", 0.0221, 0.5466, 0.7306], ["O", 0.3995, 0.4261, 0.684], ["Si", 0.0605, 0.7007, 0.8978], ["O", 0.5587, 0.0181, 0.7862], ["Si", 0.5221, 0.7321, 0.7329], ["O", 0.0959, 0.7673, 0.7049], ["Si", 0.6044, 0.0481, 0.6517], ["N", 0.6355, 0.214, 0.5365], ["Si", 0.3457, 0.7039, 0.6686], ["O", 0.2021, 0.7573, 0.9087], ["N", 0.8578, 0.0961, 0.5726], ["O", 0.1942, 0.122, 0.8766], ["N", 0.8033, 0.9077, 0.9512], ["N", 0.4852, 0.3245, 0.8213], ["N", 0.5993, 0.1113, 0.8756], ["N", 0.2798, 0.6167, 0.7106], ["N", 0.2528, 0.6665, 0.5411], ["O", 0.1159, 0.7428, 0.611], ["N", 0.1255, 0.4368, 0.5275], ["N", 0.282, 0.0596, 0.5029], ["Si", 0.2169, 0.3271, 0.5644], ["Si", 0.6619, 0.3832, 0.9252], ["Si", 0.6471, 0.623, 0.5129], ["Si", 0.5725, 0.6885, 0.8582], ["N", 0.9053, 0.2904, 0.536], ["Si", 0.9744, 0.5354, 0.6792], ["N", 0.9543, 0.7137, 0.9371], ["Si", 0.8387, 0.7658, 0.5524], ["N", 0.1068, 0.6295, 0.462], ["Si", 0.5378, 0.1089, 0.743], ["Si", 0.3792, 0.1857, 0.624], ["N", 0.7969, 0.1562, 0.9256], ["Si", 0.6517, 0.5801, 0.7691], ["Si", 0.0408, 0.9233, 0.5187], ["Si", 0.0076, 0.2625, 0.704], ["N", 0.7161, 0.6733, 0.9754], ["O", 0.594, 0.0385, 0.9628], ["Si", 0.1401, 0.6561, 0.7346], ["N", 0.648, 0.3804, 0.8729], ["O", 0.3294, 0.4152, 0.7649], ["N", 0.3049, 0.3311, 0.6123], ["Si", 0.5994, 0.6614, 0.9419], ["N", 0.2092, 0.9788, 0.7355], ["N", 0.8042, 0.4016, 0.9475], ["N", 0.7556, 0.4709, 0.7567], ["N", 0.3578, 0.4186, 0.9612], ["Si", 0.119, 0.1137, 0.9213], ["Si", 0.2113, 0.5646, 0.5024], ["N", 0.3419, 0.5025, 0.4787], ["Si", 0.2722, 0.8703, 0.7703], ["O", 0.9967, 0.0621, 0.5083], ["Si", 0.2373, 0.1409, 0.7431], ["Si", 0.9794, 0.1578, 0.5481], ["N", 0.4556, 0.5618, 0.8772], ["N", 0.8282, 0.9707, 0.8646]]}, "structure_after_r2scan": {"lattice_angstrom": [[10.9, 0.0, 0.0], [0.0, 10.9, 0.0], [0.0, 0.0, 32.292]], "sites_fractional": [["Ga", 0.9983, 0.9772, 0.4106], ["Ga", 0.2199, 0.2312, 0.4105], ["Ga", 0.011, 0.511, 0.4247], ["Ga", 0.2794, 0.7726, 0.4171], ["Ga", 0.4836, 0.0048, 0.4131], ["Ga", 0.8013, 0.304, 0.4291], ["Ga", 0.4917, 0.498, 0.4454], ["Ga", 0.7424, 0.7667, 0.4327], ["P", 0.1198, 0.3861, 0.3766], ["P", 0.3757, 0.1378, 0.373], ["P", 0.1327, 0.8599, 0.3721], ["P", 0.3938, 0.6206, 0.3866], ["P", 0.631, 0.39, 0.3873], ["P", 0.8779, 0.1335, 0.3826], ["P", 0.6309, 0.8824, 0.3824], ["P", 0.8626, 0.6247, 0.3847], ["Ga", 0.9993, 0.2503, 0.3365], ["Ga", 0.2524, 0.0015, 0.3344], ["Ga", 0.989, 0.7373, 0.3373], ["Ga", 0.258, 0.5057, 0.3385], ["Ga", 0.5168, 0.2652, 0.3388], ["Ga", 0.7538, 0.0082, 0.3385], ["Ga", 0.5051, 0.7508, 0.3393], ["Ga", 0.7471, 0.5005, 0.3395], ["P", 0.125, 0.125, 0.2954], ["P", 0.375, 0.375, 0.2954], ["P", 0.125, 0.625, 0.2954], ["P", 0.375, 0.875, 0.2954], ["P", 0.625, 0.125, 0.2954], ["P", 0.875, 0.375, 0.2954], ["P", 0.625, 0.625, 0.2954], ["P", 0.875, 0.875, 0.2954], ["Ga", 0.0, 0.0, 0.2532], ["Ga", 0.25, 0.25, 0.2532], ["Ga", 0.0, 0.5, 0.2532], ["Ga", 0.25, 0.75, 0.2532], ["Ga", 0.5, 0.0, 0.2532], ["Ga", 0.75, 0.25, 0.2532], ["Ga", 0.5, 0.5, 0.2532], ["Ga", 0.75, 0.75, 0.2532], ["P", 0.125, 0.375, 0.211], ["P", 0.375, 0.125, 0.211], ["P", 0.125, 0.875, 0.211], ["P", 0.375, 0.625, 0.211], ["P", 0.625, 0.375, 0.211], ["P", 0.875, 0.125, 0.211], ["P", 0.625, 0.875, 0.211], ["P", 0.875, 0.625, 0.211], ["Ga", 0.0, 0.25, 0.1688], ["Ga", 0.25, 0.0, 0.1688], ["Ga", 0.0, 0.75, 0.1688], ["Ga", 0.25, 0.5, 0.1688], ["Ga", 0.5, 0.25, 0.1688], ["Ga", 0.75, 0.0, 0.1688], ["Ga", 0.5, 0.75, 0.1688], ["Ga", 0.75, 0.5, 0.1688], ["P", 0.125, 0.125, 0.1266], ["P", 0.375, 0.375, 0.1266], ["P", 0.125, 0.625, 0.1266], ["P", 0.375, 0.875, 0.1266], ["P", 0.625, 0.125, 0.1266], ["P", 0.875, 0.375, 0.1266], ["P", 0.625, 0.625, 0.1266], ["P", 0.875, 0.875, 0.1266], ["Ga", 0.9932, 0.0019, 0.0827], ["Ga", 0.2559, 0.2436, 0.0838], ["Ga", 0.0052, 0.4933, 0.0853], ["Ga", 0.2398, 0.7565, 0.085], ["Ga", 0.4987, 0.0056, 0.0837], ["Ga", 0.7447, 0.2545, 0.0807], ["Ga", 0.5063, 0.498, 0.0861], ["Ga", 0.7551, 0.7419, 0.0828], ["P", 0.1256, 0.3647, 0.0417], ["P", 0.3829, 0.1337, 0.0372], ["P", 0.1101, 0.8731, 0.0397], ["P", 0.363, 0.6128, 0.0508], ["P", 0.6201, 0.3867, 0.0383], ["P", 0.861, 0.1165, 0.0369], ["P", 0.6119, 0.863, 0.0439], ["P", 0.8921, 0.6163, 0.0413], ["Ga", 0.0171, 0.226, 0.0006], ["Ga", 0.2527, 0.9931, 0.0035], ["Ga", 0.0253, 0.7089, 0.992], ["Ga", 0.247, 0.497, 0.0016], ["Ga", 0.4647, 0.298, 0.9905], ["Ga", 0.7157, 0.9814, 0.9967], ["Ga", 0.4538, 0.7565, 0.0098], ["Ga", 0.7634, 0.5079, 0.9964], ["Si", 0.2195, 0.0648, 0.5538], ["O", 0.1962, 0.0847, 0.9612], ["N", 0.4857, 0.9315, 0.5336], ["Si", 0.6213, 0.3167, 0.6364], ["Si", 0.4241, 0.9441, 0.5838], ["Si", 0.6027, 0.2433, 0.8451], ["N", 0.5007, 0.9414, 0.6282], ["Si", 0.9775, 0.4579, 0.8572], ["O", 0.2397, 0.2733, 0.4629], ["N", 0.1395, 0.219, 0.7149], ["N", 0.9676, 0.3793, 0.6652], ["Si", 0.7371, 0.3192, 0.7323], ["N", 0.4288, 0.6697, 0.9498], ["Si", 0.4143, 0.9899, 0.4934], ["O", 0.483, 0.3043, 0.4713], ["N", 0.532, 0.1866, 0.6356], ["O", 0.0561, 0.5479, 0.8869], ["N", 0.7192, 0.8731, 0.5525], ["Si", 0.3719, 0.4959, 0.7282], ["Si", 0.2738, 0.733, 0.9516], ["N", 0.3413, 0.8149, 0.5862], ["N", 0.7538, 0.2992, 0.607], ["N", 0.3442, 0.0793, 0.5831], ["Si", 0.7951, 0.8241, 0.7474], ["Si", 0.4187, 0.5152, 0.93], ["N", 0.063, 0.9701, 0.8202], ["N", 0.8173, 0.9442, 0.7206], ["Si", 0.9815, 0.7775, 0.6353], ["N", 0.9982, 0.7787, 0.8569], ["N", 0.3531, 0.9164, 0.4461], ["Si", 0.1392, 0.8969, 0.6919], ["Si", 0.5946, 0.206, 0.4878], ["N", 0.8884, 0.8268, 0.5962], ["Si", 0.5268, 0.4566, 0.8459], ["O", 0.4799, 0.7314, 0.6843], ["N", 0.9055, 0.1614, 0.6739], ["N", 0.4133, 0.8156, 0.7626], ["O", 0.636, 0.2099, 0.7431], ["Si", 0.3889, 0.4458, 0.6349], ["N", 0.8959, 0.3066, 0.7425], ["N", 0.1369, 0.9278, 0.5585], ["O", 0.1403, 0.0801, 0.4285], ["Si", 0.3893, 0.6713, 0.5731], ["Si", 0.198, 0.0605, 0.8293], ["N", 0.9288, 0.3967, 0.459], ["N", 0.645, 0.7523, 0.4817], ["N", 0.1236, 0.1877, 0.562], ["N", 0.6677, 0.731, 0.7516], ["Si", 0.3979, 0.9612, 0.6703], ["Si", 0.8729, 0.0073, 0.6771], ["Si", 0.3551, 0.2763, 0.7873], ["Si", 0.2126, 0.9912, 0.4612], ["O", 0.9143, 0.8249, 0.4365], ["N", 0.7447, 0.9981, 0.6408], ["Si", 0.8493, 0.0109, 0.9187], ["Si", 0.0338, 0.8093, 0.8053], ["N", 0.503, 0.57, 0.744], ["N", 0.1137, 0.8795, 0.4732], ["Si", 0.9769, 0.9368, 0.8625], ["O", 0.5739, 0.5023, 0.9429], ["N", 0.1557, 0.7437, 0.7801], ["O", 0.3325, 0.3097, 0.5357], ["N", 0.359, 0.5997, 0.6232], ["O", 0.3191, 0.0909, 0.6622], ["N", 0.9522, 0.7847, 0.5172], ["Si", 0.9106, 0.4517, 0.764], ["Si", 0.7927, 0.7539, 0.9396], ["N", 0.0244, 0.2353, 0.9432], ["Si", 0.0163, 0.7569, 0.4693], ["N", 0.5647, 0.2681, 0.9451], ["N", 0.1809, 0.6409, 0.9797], ["N", 0.2237, 0.1856, 0.7987], ["N", 0.9255, 0.6451, 0.6529], ["Si", 0.6211, 0.1332, 0.9292], ["O", 0.6217, 0.5041, 0.4827], ["O", 0.9015, 0.7876, 0.7809], ["Si", 0.4568, 0.9054, 0.8044], ["N", 0.602, 0.5787, 0.8216], ["O", 0.7745, 0.6245, 0.5392], ["Si", 0.8411, 0.2917, 0.6516], ["Si", 0.9817, 0.3794, 0.5075], ["Si", 0.7197, 0.0702, 0.8477], ["N", 0.0041, 0.0014, 0.9102], ["Si", 0.7623, 0.2237, 0.5612], ["N", 0.3901, 0.1746, 0.7477], ["O", 0.5171, 0.074, 0.4685], ["N", 0.0079, 0.9236, 0.661], ["N", 0.7274, 0.1921, 0.819], ["Si", 0.5944, 0.8241, 0.5276], ["O", 0.3301, 0.8537, 0.9782], ["O", 0.9235, 0.3391, 0.8797], ["N", 0.6628, 0.7133, 0.9002], ["N", 0.5268, 0.0099, 0.7002], ["O", 0.5312, 0.4257, 0.6201], ["Si", 0.3444, 0.3437, 0.4876], ["N", 0.7115, 0.3368, 0.6798], ["O", 0.5216, 0.8188, 0.8404], ["Si", 0.7944, 0.955, 0.5924], ["Si", 0.1941, 0.7856, 0.5739], ["N", 0.3071, 0.9466, 0.8155], ["N", 0.5284, 0.6788, 0.5456], ["N", 0.2833, 0.8501, 0.671], ["O", 0.7036, 0.198, 0.4551], ["Si", 0.8843, 0.2845, 0.9256], ["N", 0.9613, 0.4928, 0.8103], ["N", 0.0118, 0.5423, 0.7308], ["O", 0.3921, 0.4206, 0.6848], ["Si", 0.0488, 0.6965, 0.8979], ["O", 0.5483, 0.0132, 0.7867], ["Si", 0.5119, 0.7263, 0.7336], ["O", 0.0877, 0.7624, 0.7055], ["Si", 0.5978, 0.0419, 0.6522], ["N", 0.6314, 0.2091, 0.5363], ["Si", 0.3377, 0.6979, 0.6692], ["O", 0.1906, 0.7526, 0.91], ["N", 0.8527, 0.0898, 0.5724], ["O", 0.1904, 0.1133, 0.8782], ["N", 0.7949, 0.9053, 0.952], ["N", 0.4736, 0.3193, 0.8225], ["N", 0.59, 0.1063, 0.8775], ["N", 0.2707, 0.6114, 0.7114], ["N", 0.2472, 0.6606, 0.5414], ["O", 0.1114, 0.7375, 0.6115], ["N", 0.1203, 0.431, 0.5279], ["N", 0.2772, 0.0549, 0.5035], ["Si", 0.2115, 0.3219, 0.5649], ["Si", 0.654, 0.3796, 0.9255], ["Si", 0.6417, 0.6179, 0.5131], ["Si", 0.5648, 0.6856, 0.858], ["N", 0.8998, 0.284, 0.5358], ["Si", 0.9673, 0.5279, 0.6791], ["N", 0.9446, 0.71, 0.9381], ["Si", 0.8337, 0.7604, 0.5521], ["N", 0.1, 0.6233, 0.4628], ["Si", 0.5286, 0.1045, 0.7434], ["Si", 0.3728, 0.1794, 0.6248], ["N", 0.7883, 0.1534, 0.9277], ["Si", 0.642, 0.5748, 0.7694], ["Si", 0.0366, 0.9173, 0.5194], ["Si", 0.9997, 0.2561, 0.7046], ["N", 0.7058, 0.672, 0.9766], ["O", 0.5857, 0.0371, 0.9652], ["Si", 0.1303, 0.6512, 0.7351], ["N", 0.6358, 0.3751, 0.8738], ["O", 0.3199, 0.4102, 0.7656], ["N", 0.2982, 0.3254, 0.6128], ["Si", 0.5913, 0.6572, 0.9421], ["N", 0.1985, 0.9731, 0.7364], ["N", 0.7958, 0.3994, 0.9483], ["N", 0.7461, 0.4656, 0.7575], ["N", 0.3524, 0.4168, 0.9636], ["Si", 0.1103, 0.1118, 0.9215], ["Si", 0.2049, 0.5592, 0.5029], ["N", 0.336, 0.4974, 0.4789], ["Si", 0.2621, 0.8644, 0.7709], ["O", 0.9936, 0.056, 0.5081], ["Si", 0.2278, 0.1347, 0.7437], ["Si", 0.9742, 0.1514, 0.548], ["N", 0.4464, 0.5563, 0.8783], ["N", 0.8196, 0.9681, 0.8662]]}, "definitions": "The barrier for holes is the channel's valence edge less the insulator's, and that for electrons is the insulator's conduction edge less the channel's. By our own rule, the glass's valence edge passes over one filled level for every 20 anions, which in oxides usually puts it 0.2 to 0.7 eV under the highest, and with nitrogen can put it further. Its conduction edge passes over up to as many empty levels that are spread over fewer than ten atoms.", "run_times": ["r²SCAN and HSE06 on the channel's crystal in our DFT code (8 atoms): 15 s on 16 vCPUs (AMD EPYC).", "melt, quench and vibrations of the glass with PET-MAD, 6 runs (129 atoms): 2,822 to 3,154 s each on 4 vCPUs (AMD EPYC).", "r²SCAN relaxation of the glass in our DFT code, 5 runs (129 atoms): 83 to 142 s each on 16 vCPUs (AMD EPYC, Intel Xeon).", "levels of the glass in our DFT code, once with HSE06 and twice with dielectric-dependent PBE0, 5 runs (129 atoms): 141 to 441 s each on 16 vCPUs (AMD EPYC, Intel Xeon).", "r²SCAN relaxation of the glass in our DFT code, with no result: 363 s on 16 vCPUs (Intel Xeon).", "melt and quench of the insulator on the channel with PET-MAD, 10 runs (248 atoms): 1,281 to 1,720 s each on 16 vCPUs (AMD EPYC).", "r²SCAN relaxation of the stack in our DFT code, 10 runs (248 atoms): 133 to 294 s each on 16 vCPUs (AMD EPYC, Intel Xeon)."]}